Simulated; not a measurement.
{"formula": "CoTh6Cl15", "space_group": "Im-3m", "property": "orbital make-up of the electronic states", "method": {"name": "r²SCAN+rVV10, with Löwdin's projections of the states", "program": "our DFT code", "known_error": "In our tests on 61 crystals, our DFT code and VASP agreed within 0.05 eV on a centre and 1 point on a share nine times in ten, but another choice of orbitals often changes a share by 10 to 60% of itself, and typically moves a centre by 0.1 eV, or by 0.3 for an early metal's d and 0.7 for a metal's p."}, "notes": ["Our DFT code projects the states on free atoms' orbitals, made orthogonal by Löwdin's method, and our own script averages over energy, so counts and shares are approximate.", "A shell's centre is the mean energy of the middle 80% of its filled states, over all its element's atoms, and its marks are the means around their 10% and 90% points. Its count includes its share of the bonds, so a formally empty shell has one too.", "Energies are from the valence-band top, and states are counted down to −12 eV, or −17 for Th 6d and Cl 3p. A shell may have gaps between its marks, so its centre is a mean and needn't be a level. Weight in a distant band can pull a mark far out, and the centre too.", "The shares of the highest filled and the lowest empty state are means over any states that are degenerate with them. Those within 0.3 eV can differ, since a flatter band nearby can outweigh that state.", "In reality the 5f states of Th are much changed by spin–orbit coupling and by correlation, which are left out, so their figures are only a rough guide.", "The rest of the states lies in shells that aren't named, such as most elements' outer s, or in no orbital, as between the atoms. Most metals' empty p shells aren't projected on, so their neighbours' counts and shares take in part of that weight.", "The d shell of Th is wide enough to take in part of the neighbours' states, so its weight in the filled states can be too high.", "The f shell of Th is empty in the free atom, so its count is mixed in from other states, and its weight in the filled states depends much on the projection.", "r²SCAN puts the empty f levels of Th too low, so their share of the lowest empty states can be too high.", "These states are calculated without spin–orbit coupling, which would split Th 5f and Th 6d.", "The remaining notes are on the crystal's structure and ground state.", "With spin–orbit coupling a gap in r²SCAN+rVV10 is usually too narrow, so it needn't be nearer the real one than the gap without."], "caution": "The crystal's structure or ground state is in some doubt; see the notes after the results.", "values": {"filled_shells": {"Co 3d": {"electrons_per_atom": 7.6, "centre_eV": -2.2, "lower_mark_eV": -2.4, "upper_mark_eV": -1.9}, "Th 6d": {"electrons_per_atom": 2.2, "centre_eV": -3.65, "lower_mark_eV": null, "upper_mark_eV": -0.2}, "Th 5f": {"electrons_per_atom": 0.5, "centre_eV": -3.29, "lower_mark_eV": -5.4, "upper_mark_eV": -0.2}, "Cl 3p": {"electrons_per_atom": 5.3, "centre_eV": -5.05, "lower_mark_eV": -6.0, "upper_mark_eV": -4.3}}, "shares_within_0.3_eV_of_the_valence_band_top_percent": {"Th 6d": 63, "Th 5f": 12, "Cl 3p": 9, "the rest": 15}, "shares_within_0.3_eV_of_the_conduction_band_bottom_percent": {"Th 6d": 48, "Th 5f": 28, "Co 3d": 14, "Cl 3p": 6, "the rest": 4}, "shares_of_the_highest_filled_state_percent": {"Th 6d": 60, "Th 5f": 16, "Cl 3p": 12, "the rest": 13}, "shares_of_the_lowest_empty_state_percent": {"Th 6d": 63, "Co 3d": 21, "Th 5f": 6, "Cl 3p": 6, "the rest": 4}}, "structure": {"cell": {"a": 11.107}, "sites": [["Co", "2a", 0, 0, 0], ["Th", "12e", 0.2461, 0, 0], ["Cl", "6b", 0, 0.5, 0.5], ["Cl", "24h", 0, 0.2512, 0.2512]], "relaxed_in": "r²SCAN+rVV10", "starting_structure": "a calculated one from the Alexandria database"}, "ground_state": {"method": "r²SCAN+rVV10", "program": "our DFT code", "energy_above_hull_meV_per_atom": 0, "magnetic_order": "none"}, "notes_on_the_results": {"notes": ["Part of Th 6d lies far down, among the s bands, which pull its lower mark down to −8.6 eV, so that isn't given as a value.", "The remaining notes are on the crystal's structure and ground state.", "At its size, the gap in r²SCAN+rVV10 is typically 20 to 40% too narrow, by our tests, and can be under half the real one."]}, "run_times": {"this_property": ["Our DFT code, r²SCAN+rVV10 single point with density of states (22 atoms, 4×4×4 k-mesh, 7×7×7 k-mesh for the density of states): 48 s on 16 vCPUs (Intel Xeon)."]}}